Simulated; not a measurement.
{"formula": "LiPr(SO4)2", "space_group": "P2_1/c", "property": "effective masses", "method": {"name": "r²SCAN without spin–orbit coupling or phonons, as the bare bands' conductivity masses, averaged over each edge's carriers at 300 K", "program": "Our DFT code and BoltzTraP2 26.3.1"}, "notes": ["A carrier's mass is the harmonic mean over directions.", "The distance to the next band is the least at one k-point, among the states within 0.1 eV of the edge.", "A density-of-states mass gives the effective density of states at 300 K, and can lie under the conductivity mass where a band isn't parabolic.", "Real 4f levels, which are left out, can lie within the gap, and then take the place of a band edge.", "Coordinates of k are in the reciprocal axes of the conventional cell.", "The remaining notes are on the crystal's structure and ground state.", "Pr is calculated as trivalent, with its 4f electrons held in the core, so their moment and levels are left out. Its PAW file is pslibrary's, regenerated with an added f projector that was set by agreement with VASP.", "Pr's filled 4f level can really lie above the anions' bands, and narrow the gap greatly.", "The gap in r²SCAN is usually too narrow, unless a real 4f level lies inside it."], "caution": "Some of these results are doubtful; see the notes after them.", "structure": {"cell": {"a": 13.745, "b": 6.714, "c": 7.057, "beta": 104.73}, "sites": [["Li", "4e", 0.0543, 0.2431, 0.0087], ["Pr", "4e", 0.3145, 0.612, 0.1603], ["S", "4e", 0.1155, 0.5974, 0.801], ["S", "4e", 0.3952, 0.0712, 0.2005], ["O", "4e", 0.0159, 0.6885, 0.7799], ["O", "4e", 0.12, 0.0101, 0.1248], ["O", "4e", 0.1422, 0.032, 0.4796], ["O", "4e", 0.1956, 0.7442, 0.3431], ["O", "4e", 0.3371, 0.2439, 0.6771], ["O", "4e", 0.3623, 0.5554, 0.5215], ["O", "4e", 0.3713, 0.5541, 0.8571], ["O", "4e", 0.4976, 0.612, 0.2583]], "relaxed_in": "r²SCAN", "starting_structure": "a measured one from the Crystallography Open Database"}, "values": {"electron_mass_mₑ": 2.5, "electron_masses_by_direction_mₑ": {"along b": 0.99, "along c": 6.1, "normal to the bc plane": 38}, "electron_density_of_states_mass_mₑ": 4.6, "effective_density_of_conduction_states_at_300_K_per_cm3": 2.5e+20, "conduction_bottom_at": "near k = (0.33, 0, 0.27)", "distance_to_the_next_conduction_band_eV": 0.0, "hole_mass_mₑ": 9.7, "hole_masses_by_direction_mₑ": {"at 2° from c": 6.2, "along b": 10, "at 2° from the normal to the bc plane": 20}, "hole_density_of_states_mass_mₑ": 6.0, "effective_density_of_valence_states_at_300_K_per_cm3": 3.7e+20, "valence_top_at": "Γ", "distance_to_the_next_valence_band_eV": 0.0}, "ground_state": {"method": "r²SCAN", "program": "our DFT code", "energy_above_hull_meV_per_atom": 0, "magnetic_order_without_4f_moments": "none"}, "notes_on_the_results": {"on_the_method": {"known_error": "We have no test on bands as narrow as its holes', whose masses depend strongly on the functional, and whose real carriers often hop as small polarons."}}, "run_times": {"this_property": ["Our DFT code, r²SCAN single point with band energies, 7 runs (48 atoms, 18 k-points): from 10 s (bands at 1 k-point) to 1.8 min (bands at 320 k-points) on 16 vCPUs (AMD EPYC), summing to 6.7 min.", "BoltzTraP2, band interpolation and Boltzmann transport (48 atoms, 16 bands, 454 irreducible k-points): 24 s on 4 vCPUs (AMD EPYC).", "Together these used 1.8 vCPU-hours."]}}